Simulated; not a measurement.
{"formula": "SnSe", "space_group": "Pnma", "property": "relaxed structure and ground state", "method": {"name": "r²SCAN+D4", "program": "dft", "in_general": "The crystal is relaxed with density functional theory in a plane-wave PAW code, using r²SCAN+D4, with spin. That is r²SCAN, a meta-GGA functional, with the D4 correction for dispersion forces. DFT starts from a learned potential's guess (PET-MAD or PET-OMat) where that lies near the starting structure, and from the starting structure too where the guess goes far. A few collinear magnetic orders are tried wherever a moment survives, and the relaxation keeps the starting symmetry unless such an order lowers it. All this is at 0 K, for perfectly ordered crystals, without zero-point energy, spin–orbit coupling or a Hubbard U. D4 adds an attraction between pairs of atoms, whose strength goes by their elements, their numbers of neighbours and their estimated charges, and a term for triples. For many elements the pairs' strength can change abruptly with the number of neighbours, which put steps of up to 40 meV per atom in the energies of their measured crystals as we scaled the cells. Such steps turned up with Be, Na, Mg, K, Ca, Cr, Mn, Fe, Co, Ni, Rb, Sr, Tc, Ru, Pd, In, Sn, Cs, Ba, Eu, Re, Os, Tl and Pb, though seldom with some of them. Smaller ones, of up to about 7 meV per atom, also turned up with some of the other elements, most often Mo and W."}, "notes": ["The dispersion term of r²SCAN+D4 can change abruptly with an atom's number of neighbours. As we scaled measured crystals' cells, this put steps of up to 7 meV per atom in the energies of some with Sn. We didn't check this crystal or its elements' references for such a step. One could make its cell and energy wrong."], "values": {"volume_Å3_per_atom": 27.98, "density_g_per_cm3": 5.87, "formation_energy_eV_per_atom": -0.479, "band_gap_eV": 0.98, "least_direct_gap_eV": 1.3, "magnetic_order": "none"}, "structure": {"cell": {"a": 11.668, "b": 4.122, "c": 4.654}, "sites": [["Sn", "4c", 0.1208, 0.25, 0.1235], ["Se", "4c", 0.3528, 0.25, 0.0149]], "relaxed_in": "r²SCAN+D4", "starting_structure": "a calculated one from the Materials Project", "before_relaxation": {"space_group": "Pnma", "cell": {"a": 11.664, "b": 4.126, "c": 4.701}, "sites": [["Sn", "4c", 0.1188, 0.25, 0.1234], ["Se", "4c", 0.3514, 0.25, 0.0092]]}}, "notes_on_the_results": {"notes": ["Relaxed SnSe: space group Pnma, 8 atoms in the primitive cell, 27.98 Å³ per atom, 5.87 g/cm³", "Neighbours: Sn has 3 Se (1 at 2.75 and 2 at 2.77 Å) [SnSe₃ trigonal pyramid]. Se has 3 Sn (1 at 2.75 and 2 at 2.77 Å). The shortest Sn–Sn distance is 3.68 Å.", "The strongest bonds, judged by their lengths, form layers, and the shortest contact between those is Sn–Se at 3.55 Å.", "Formation energy: −0.479 eV per atom, from grey Sn (space group Fd-3m) and trigonal Se (space group P3_121).", "Magnetism: no moments survive from a start with parallel spins.", "Band gap (r²SCAN+D4): 0.98 eV, indirect, from a point near k = (0, 0, 0.33) to a point near k = (0, 0.34, 0). The least direct gap is 1.30 eV, at a point near k = (0, 0.32, 0). Here k is in the reciprocal axes of the conventional cell."]}, "run_times": {"this_calculation": ["r²SCAN+D4 single point (8 atoms, 40 k-points, spin-polarised): 52 s on 4 vCPUs (Intel Xeon).", "r²SCAN+D4 relaxation (8 atoms, 40 k-points, 8 steps): 49 s on 4 vCPUs (Intel Xeon).", "r²SCAN+D4 relaxation (8 atoms, 168 k-points, 9 steps): 45 s on 16 vCPUs (Intel Xeon).", "r²SCAN+D4 single point with band energies, 3 runs (8 atoms, 48 k-points): from 18 s (bands at 16 k-points) to 26 s (bands at 45 k-points) on 4 vCPUs (Intel Xeon), summing to 64 s.", "Together these used 23 vCPU-minutes."]}}